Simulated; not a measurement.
{"material": "amorphous Al₇₃Si₁₆Ti₁₁ oxide", "nominal_atomic_percent": {"Al": 27.7, "O": 62.05, "Si": 6.07, "Ti": 4.17}, "how_its_cells_were_made": "The learned potential PET-MAD-S 1.6 cooled 6 melts of about 101 atoms (starting temperature 3000 to 3300 K) at 65 to 73 K/ps, with its pressure corrected to DFT's, to 45% of their starting temperature, and then to 300 K in a few ps. VASP, in r²SCAN+rVV10 without spin, then relaxed each glass's atoms and volume at 0 K. Springs kept the hot anions from pairing. So fast a quench leaves more disorder than a real glass has, and the composition may really crystallise or unmix.", "cell": "Number 3 of 6. One cell's values scatter about the glass's.", "atoms_in_the_cell": {"Al": 28, "O": 64, "Si": 6, "Ti": 5}, "structure": {"method": "A learned potential's quench, last relaxed in r²SCAN+rVV10 by our DFT code.", "cubic_cell_side_angstrom": 10.499, "positions_angstrom": {"Al": [[8.84, 9.99, 9.22], [1.94, 10.06, 5.32], [9.49, 3.86, 6.19], [9.06, 4.77, 3.41], [5.82, 3.92, 0.28], [7.74, 7.56, 7.64], [6.74, 4.32, 8.04], [1.47, 5.65, 1.41], [8.67, 3.0, 9.26], [0.2, 7.81, 9.16], [2.71, 7.16, 4.2], [5.33, 8.38, 5.8], [0.45, 1.62, 5.24], [4.91, 1.02, 4.01], [8.21, 7.12, 4.56], [2.66, 7.98, 7.27], [0.61, 8.39, 3.05], [8.31, 1.32, 3.52], [3.48, 7.61, 10.21], [9.39, 9.31, 5.48], [5.36, 6.64, 8.58], [0.94, 1.01, 2.6], [1.88, 4.33, 4.49], [2.62, 0.83, 7.9], [6.36, 3.19, 2.98], [3.27, 4.58, 9.98], [0.33, 6.16, 6.22], [1.24, 3.33, 7.82]], "O": [[1.8, 8.66, 4.35], [0.27, 10.29, 5.75], [8.38, 1.23, 9.68], [8.21, 3.26, 3.41], [4.05, 3.47, 0.69], [8.99, 4.32, 10.38], [8.97, 8.02, 8.75], [5.84, 8.31, 2.05], [4.46, 2.52, 3.06], [4.26, 10.1, 3.23], [7.81, 6.02, 3.29], [0.95, 9.78, 2.01], [3.42, 8.99, 0.91], [10.43, 9.56, 9.89], [4.13, 6.52, 3.42], [8.74, 10.23, 7.45], [0.16, 6.52, 10.45], [5.97, 4.87, 1.87], [5.46, 4.23, 6.92], [4.71, 2.07, 5.57], [0.92, 7.39, 7.39], [2.4, 4.24, 2.79], [4.35, 1.0, 7.97], [6.8, 1.44, 6.99], [7.49, 9.49, 10.27], [0.06, 1.51, 1.01], [10.09, 5.28, 2.05], [5.73, 4.34, 4.36], [1.53, 6.02, 4.96], [4.99, 5.06, 9.5], [2.06, 0.79, 9.61], [1.49, 4.11, 0.45], [0.0, 2.68, 8.95], [6.42, 7.46, 4.72], [3.24, 4.14, 5.5], [10.07, 1.27, 3.66], [6.05, 8.11, 7.4], [1.93, 8.38, 9.59], [5.42, 0.16, 0.89], [5.21, 10.2, 5.67], [8.17, 0.05, 5.05], [8.12, 6.71, 0.72], [6.59, 2.57, 1.29], [1.55, 7.01, 2.55], [9.31, 2.05, 6.12], [2.64, 3.52, 8.75], [8.09, 0.39, 2.02], [1.57, 1.86, 6.86], [8.36, 3.81, 7.56], [3.67, 7.69, 5.77], [0.41, 3.44, 4.86], [5.37, 7.6, 10.1], [7.03, 6.05, 8.21], [8.7, 7.78, 6.16], [3.66, 7.12, 8.4], [0.35, 4.66, 7.12], [6.82, 3.31, 9.44], [2.34, 1.77, 1.7], [2.91, 6.1, 0.38], [9.33, 5.46, 5.2], [9.56, 8.28, 3.94], [6.56, 1.57, 3.83], [1.96, 1.01, 4.28], [2.55, 9.76, 6.99]], "Si": [[8.22, 0.89, 6.47], [9.37, 5.68, 0.57], [5.28, 0.98, 6.7], [4.71, 9.55, 1.79], [4.76, 3.77, 5.59], [3.29, 3.02, 2.07]], "Ti": [[1.56, 9.86, 0.19], [1.1, 2.41, 10.46], [7.13, 0.9, 0.67], [5.8, 6.02, 3.3], [6.87, 8.01, 0.56]]}}, "density": {"method": "The volume that VASP's r²SCAN+rVV10 gave after the learned potential's quench.", "known_error": "It was 4% from the measured density (root mean square) in 45 oxide glasses and dense films.", "g_per_cm3": 3.14}, "thermal_conductivity": {"method": "Calculated by the harmonic theory of Allen and Feldman, in r²SCAN+rVV10 without spin, by our plane-wave PAW DFT code. That relaxed the cell's atoms again at its volume, to 0.003 eV/Å, and found its force constants by perturbation theory, at 500 eV and Γ. They were interpolated to 4×4×4 wavevectors, with the long-ranged forces of the Born charges. A mode's diffusivity sums its couplings to the others by the heat flux, and we gave that sum's delta function a Gaussian's standard deviation of 1.4 meV, which is four spacings of the lower half of the modes. The modes have Bose–Einstein statistics, and the structure is frozen at every temperature. Anharmonicity, the long free paths of sound waves, any electrons' heat and a film's interfaces are left out.", "known_error": "It usually reads low, and it failed its check on films. For about 55 bulk oxide glasses at room temperature, it gave a median 0.8 of the measured value, and 0.65 to 1.1 for eight in ten. About a quarter of those were measured as diffusivities, which we multiplied by our own heat capacities. For 19 oxide and nitride films the median was 0.8 too, but that range was 0.5 to 1.6, and it predicted the changes between one laboratory's films no better than assuming none. In–Zn and In–Ga–Zn oxides read 0.45 to 0.75, and no oxide of Hf or Zr could be checked. Other temperatures are nearly unchecked, and the cold values can be much lower still, as Si₃N₄'s was at 100 K.", "at_300_k_w_per_m_k": 1.32, "along_x_y_and_z_at_300_k_w_per_m_k": [1.39, 1.34, 1.24], "by_temperature_w_per_m_k": {"100 K": 0.528, "150 K": 0.818, "200 K": 1.04, "250 K": 1.2, "300 K": 1.32, "400 K": 1.48, "500 K": 1.57, "600 K": 1.62}}, "dielectric_response": {"method": "Perturbation theory in r²SCAN+rVV10 by our DFT code, on a shifted 2×2×2 mesh, with the ions' part from the harmonic modes at Γ. One soft mode can dominate that part in a cell.", "known_error": "These weren't themselves checked against measurements. In 356 oxide cells both constants were a median 2% above those of a method in VASP, whose static constant erred by about 25% against measured oxides. That one was 1.6 to 1.8 times too high for five of nine films with much La or Zr, and only 0.4 to 0.6 of the four highest measured constants, those of Nb₂O₅, SrTa₂O₆, LaLuO₃ and a bismuth borate.", "electronic_dielectric_constant": 3.01, "static_dielectric_constant": 9.53, "mean_born_charges_e": {"Al": 2.89, "O": -1.89, "Si": 3.33, "Ti": 3.97}}, "run_times": ["r²SCAN+rVV10 relaxation, perturbation theory with a field and Allen–Feldman sums in our DFT code (103 atoms): 435 s on 16 vCPUs (AMD EPYC)."]}